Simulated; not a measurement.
{"formula": "Sb2Te2Se", "space_group": "R-3m", "property": "vacancy", "of": {"defect": "Se vacancy", "charge": 0}, "method": {"name": "r²SCAN+rVV10 supercell, relaxed in a fixed cell", "program": "dft", "known_error": "In 25 pure metals the vacancy's energy was 0.3 eV from the measured one on average and up to 1.1 eV off, and five vacancies other than O's in compounds with a gap were 0.2 to 1.1 eV too low; no alloy or metallic compound was checked, and of magnetic compounds only two oxides, whose O vacancies were 0.3 and 0.9 eV too high."}, "notes": ["It is in a supercell of 60 atoms that repeats every 12.6 Å.", "In the compound the chemical potential of Se is at most its element's, and wherever it is lower, the vacancy costs less by as much.", "Only the neutral defect was calculated, though in a crystal with a gap a charged one may cost less.", "The values leave out spin–orbit coupling.", "The remaining notes are on the crystal's structure and ground state.", "The ground state's two gaps alone don't show whether spin–orbit coupling has inverted the bands.", "Without spin–orbit coupling, a narrow gap in r²SCAN+rVV10 of a compound of Sb, Te, Hg or Tl can be too wide as well as too narrow.", "With spin–orbit coupling a gap in r²SCAN+rVV10 is usually too narrow, unless the bands are inverted, so it needn't be nearer the real one than the gap without."], "caution": "The crystal's structure or ground state is in some doubt; see the notes after the results.", "structure": {"cell": {"a": 4.199, "c": 30.499}, "sites": [["Sb", "6c", 0, 0, 0.3919], ["Te", "6c", 0, 0, 0.218], ["Se", "3a", 0, 0, 0]], "relaxed_in": "r²SCAN+rVV10", "starting_structure": "a measured one from the Crystallography Open Database"}, "values": {"formation_energy_with_its_atom_put_in_its_element_eV": 2.07, "the_same_with_no_atom_moved_eV": 2.16, "element_as": "trigonal Se (space group P3_121)", "change_of_net_moment_muB": 0.0}, "ground_state": {"method": "r²SCAN+rVV10", "program": "dft", "energy_above_hull_meV_per_atom": 0, "magnetic_order": "none"}, "notes_on_the_results": {"notes": ["Relaxing moves the nearest atoms: 6 Sb by 0.09 Å inwards on average.", "The crystal's gap in r²SCAN+rVV10 is 0.19 eV, and the vacancy leaves 2.0 electrons in it, about 0.1 eV above the valence band. In so small a cell, the vacancy's energy can lie 0.5 eV from a lone one's.", "A learned potential (PET-OMat) gave DFT its first guess, and found no other low minimum by pushing the atoms around this vacancy.", "The remaining notes are on the crystal's structure and ground state.", "Learned potentials relaxed some other structures of this formula and put them higher, and DFT didn't calculate them, so one may still be lower."]}, "run_times": {"this_property": ["The learned potential PET-OMat, relaxations of a supercell with a vacancy (59 atoms, 1 defect position): 45 s on 16 vCPUs (AMD EPYC).", "r²SCAN+rVV10 relaxation in a fixed cell, 2 runs (8 k-points, 5 steps): 53 s (60 atoms) and 61 s (59 atoms) on 16 vCPUs (AMD EPYC).", "r²SCAN+rVV10 single point, 4 runs (59 atoms): from 25 s (8 k-points) to 60 s (8 k-points, spin-polarised) on 16 vCPUs (AMD EPYC), summing to 3.2 min.", "r²SCAN+rVV10 single point, 2 runs (5 atoms): 7 s (96 k-points) and 14 s (324 k-points) on 4 vCPUs (AMD EPYC).", "Together these used 96 vCPU-minutes.", "Its runs, timed or not, include those on the perfect crystal, but not any shared ones behind its element's energy."]}}